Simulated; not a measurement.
{"formula": "Ba5Nb2O9(O2)", "space_group": "C2/c", "property": "refractive index and optical absorption", "method": {"name": "r²SCAN by independent particles, moved to HSE06's gap, without excitons, local fields, phonons or spin–orbit coupling", "program": "dft", "known_error": "In our tests on 54 crystals with direct gaps over 1.2 eV, it missed the refractive index measured below the gap by 3% on average, while Abbe numbers were about a quarter too high, and absorption near the edge was often only half the measured."}, "notes": ["The onsets share the error of HSE06's gap. In our tests on 35 oxides of early transition metals to which it gave over 4 eV, HSE06's gap was always wider than the measured one, mostly an edge of absorption, by 1.0 eV on average.", "The remaining notes are on the crystal's structure and ground state.", "In a wide-gap oxide of Ti, V, Nb, Ta, Mo or W, the gap in r²SCAN is typically 0 to 15% below the measured edge of absorption, by our tests."], "values": {"refractive_index_at_long_wavelengths": 1.99, "electronic_permittivity": 3.97, "refractive_index_at_589_nm": 2.03, "refractive_index_at_589_nm_by_polarisation": {"at 3° from c": 2.03, "along b": 2.03, "nearly perpendicular to the bc plane": 2.04}, "birefringence_at_long_wavelengths": 0.017, "birefringence_at_589_nm": 0.018, "abbe_number": 35, "onset_of_direct_absorption_at_1_per_μm_eV": 4.64, "onset_above_band_gap_eV": 0.41, "onset_of_direct_absorption_at_10_per_μm_eV": 5.72, "direct_absorption_at_589_nm_per_μm": 0, "efficiency_of_an_ideal_solar_cell_0.5_μm_thick_by_direct_absorption_percent": 0.0}, "structure": {"cell": {"a": 6.077, "b": 10.46, "c": 18.371, "beta": 91.43}, "sites": [["Ba", "4e", 0, 0.163, 0.25], ["Ba", "8f", 0.0027, 0.4992, 0.3608], ["Ba", "8f", 0.0112, 0.1641, 0.4774], ["Nb", "8f", 0.0063, 0.1672, 0.6699], ["O", "4e", 0, 0.6853, 0.25], ["O", "8f", 0.027, 0.0064, 0.6235], ["O", "8f", 0.1056, 0.4635, 0.5009], ["O", "8f", 0.208, 0.2436, 0.8928], ["O", "8f", 0.2201, 0.0964, 0.7572], ["O", "8f", 0.2413, 0.2563, 0.3722]], "relaxed_in": "r²SCAN", "starting_structure": "a calculated one from the Alexandria database"}, "ground_state": {"method": "r²SCAN", "program": "dft", "energy_above_hull_meV_per_atom": 0, "magnetic_order": "none"}, "notes_on_the_results": {"notes": ["Every transition is moved up by 1.07 eV, which makes the least direct gap 4.23 eV, as in HSE06. That is also its band gap.", "The transition across r²SCAN's least direct gap, at Γ, is forbidden or nearly so: its Kane energy 2|p|²/m is under 0.01 eV. The first transition at that point whose mean Kane energy is 1 eV or more lies 1.58 eV higher.", "Direct absorption that is under 1 per μm, but can still matter in a thick piece, begins at the least direct gap of 4.23 eV.", "Some polarisation reaches 1 per μm at 4.56 eV, and at 4.69 eV all of them do, a spread of 0.12 eV. The first polarisation lies along b and the last at 36° from a, 90° apart.", "Up to 11 eV, the mean ε₂, smoothed, has peaks of 3.9 at 6.1 eV, 3.9 at 7.0 eV and 6.0 at 10.8 eV."]}, "run_times": {"this_property": ["HSE06 single point with band energies (36 atoms, 9 k-points, bands at 5 k-points): 38 s on 16 vCPUs (AMD EPYC).", "r²SCAN single point with independent-particle optics, 2 runs (36 atoms, 32 k-points): 23 s (1 k-point for the optics, 130 empty bands) and 12 min (189 empty bands) on 16 vCPUs (AMD EPYC).", "Together these used 3.5 vCPU-hours."]}}